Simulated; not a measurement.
{"formula": "La2GeI2", "space_group": "R-3m", "property": "dielectric response", "method": {"name": "r²SCAN perturbation theory for the field, and r²SCAN+rVV10 finite displacements for the vibrations, at 0 K", "program": "dft", "known_error": "In our tests against measurements, in r²SCAN, electronic permittivities of main-group and closed-shell compounds were typically 4% too high (65 crystals), and static ones from 20 to 40 were 16% off (20, mostly measured at room temperature)."}, "notes": ["In our tests on crystals that have gaps under 1.5 eV and no Pb or Bi, the electronic permittivity was up to 40% off.", "The indices and the reflectance, at normal incidence, hold well below the gap and above the vibrations, and the polarisability is by Clausius and Mossotti's relation. A single permittivity is a mean over directions, and the single index and the reflectance follow from the mean electronic permittivity. The principal indices are listed lowest first, and the birefringence is their spread.", "Tensors have x along a and y in the plane of a and b, and a Born tensor is that of the atom at its site's listed position, with a row for each direction of the field.", "The listed frequencies are harmonic, at Γ and transverse, with each degenerate set given once. Stability away from Γ wasn't calculated.", "The values leave out spin–orbit coupling."], "caution": "Some of these results are doubtful; see the notes after them.", "values": {"static_permittivity": 25.7, "electronic_permittivity": 10.6, "ionic_permittivity": 15.1, "refractive_index": 3.25, "principal_refractive_indices": [2.33, 3.629, 3.629], "birefringence": 1.3, "reflectance_below_the_gap": 0.281, "electronic_polarisability_Å3_per_formula_unit": 34.1, "static_permittivity_tensor": [[35.2, 0, 0], [0, 35.2, 0], [0, 0, 6.73]], "electronic_permittivity_tensor": [[13.2, 0, 0], [0, 13.2, 0], [0, 0, 5.43]], "born_charges_e": [{"site": "La", "mean": 4.02, "tensor": [[5.02, 0, 0], [0, 5.02, 0], [0, 0, 2.01]]}, {"site": "Ge", "mean": -4.93, "tensor": [[-6.48, 0, 0], [0, -6.48, 0], [0, 0, -1.84]]}, {"site": "I", "mean": -1.55, "tensor": [[-1.79, 0, 0], [0, -1.79, 0], [0, 0, -1.09]]}], "infrared_active_frequencies_cm-1": [78, 112, 120, 181], "permittivity_that_each_adds": [4.7, 0.17, 10.0, 0.26], "other_optical_frequencies_cm-1": [54, 79, 98, 161], "highest_polar_longitudinal_frequency_cm-1": 194}, "structure": {"cell": {"a": 4.47, "c": 32.493}, "sites": [["La", "6c", 0, 0, 0.3851], ["Ge", "3a", 0, 0, 0], ["I", "6c", 0, 0, 0.2183]], "relaxed_in": "r²SCAN+rVV10", "starting_structure": "a measured one from the Crystallography Open Database"}, "ground_state": {"method": "r²SCAN+rVV10", "program": "dft", "energy_above_hull_meV_per_atom": 0, "magnetic_order": "none"}, "notes_on_the_results": {"notes": ["The least direct gap is only 0.60 eV in r²SCAN+rVV10, whose gaps are usually too narrow, so the electronic permittivity and the figures that grow with it may be too large. In our tests r²SCAN's ε∞ was 7% above measurement in GaAs, but 29% in Cu₂O, whose band edge has d states.", "Of the 15.1 that the ions add to the mean permittivity, 10.0 comes from the vibration at 120 cm⁻¹ (kinetic energy 84% Ge and 15% La) and 4.70 from that at 78 cm⁻¹ (57% I and 39% La). The polar vibrations' mean frequency, weighted by what each adds and taken over inverse squares, is 101 cm⁻¹.", "The lowest optical vibration's kinetic energy is 81% I and 19% La, and the highest one's 75% Ge and 25% La.", "The structure's symmetry forbids piezoelectricity.", "The remaining notes are on the crystal's structure and ground state.", "At its size, the gap in r²SCAN+rVV10 is typically 20 to 40% too narrow, by our tests, and can be under half the real one."]}, "run_times": {"this_property": ["r²SCAN+rVV10 finite-difference Γ-point phonons with their ground state (5 atoms, 338 k-points): 28 s on 16 vCPUs (AMD EPYC).", "r²SCAN DFPT permittivity and Born charges with their ground state (5 atoms, 338 k-points, further k-points of its own for the field's response): 34 s on 16 vCPUs (AMD EPYC).", "Together these used 17 vCPU-minutes."]}}